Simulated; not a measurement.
{"formula": "Ge4Te3Se", "space_group": "P2/c", "property": "point defect", "of": {"defect": "Se vacancy"}, "method": {"name": "r²SCAN+rVV10 supercell at one k-point, searched from several starting structures in PBEsol, corrected for its size, and set against HSE06's band edges", "program": "VASP 6.6.1, with our DFT code for the band edges and the permittivity, and pydefect 0.10.1 for the correction", "known_error": "Seven anion vacancies' levels were 0.6 eV from measured ones on average; formation energies were 0.5 eV off for Schottky and Frenkel pairs, nearly all in halides, and a like calculation of neutral oxygen vacancies was 0.8 eV off."}, "notes": ["Only the nearest neighbours are listed, so longer bonds may be left out."], "caution": "Some of these results are doubtful; see the notes after them.", "values": {"stable_charges": null, "transition_levels": null, "formation_energy_with_fermi_level_at_valence_band_top_eV": null, "formation_energy_with_fermi_level_in_mid_gap_eV": null}, "structure": {"cell": {"a": 7.178, "b": 8.523, "c": 7.197, "beta": 109.95}, "sites": [["Ge", "4g", 0.2473, 0.1483, 0.4917], ["Ge", "4g", 0.2679, 0.3413, 0.0157], ["Te", "2e", 0, 0.3722, 0.25], ["Te", "2e", 0, 0.8774, 0.25], ["Te", "2f", 0.5, 0.6231, 0.25], ["Se", "2f", 0.5, 0.1377, 0.25]], "relaxed_in": "r²SCAN+rVV10", "starting_structure": "a calculated one from the Alexandria database"}, "ground_state": {"method": "r²SCAN+rVV10", "program": "our DFT code", "energy_above_hull_meV_per_atom": 60, "magnetic_order": "none"}, "notes_on_the_results": {"notes": ["Charges from +2 to 0 were calculated, in a supercell of 48 atoms whose images lie 11.1 Å apart. There, at one mean-value k-point, away from Γ, VASP relaxed eight defect structures with PBEsol, and then, with r²SCAN+rVV10, the best at each charge that the defect held. A relaxation stops, often at its first step in the second functional, once it is predicted to gain under 4 meV more in the first or 8 meV in the second, and that gain is counted. One that runs out of steps may have up to 50 meV left. The size correction (after Kumagai and Oba) uses a static permittivity taken as 95 to over 200 by axis. In our DFT code's perturbation theory with r²SCAN a polar vibration is imaginary, at 97i cm⁻¹, perhaps only for want of k-points, and that vibration is taken as real and very soft. That functional gives this crystal a direct gap of only 0.39 eV, so the permittivity is a rough one, from a coarse k-mesh that avoids the points of high symmetry.", "The band edges are HSE06's, by our DFT code, 0.6 eV apart. Aligned by the mean electrostatic potential, HSE06's valence-band top lies 0.10 eV below r²SCAN+rVV10's, and its conduction-band bottom 0.17 eV above r²SCAN+rVV10's, whose gap is 0.33 eV with the supercell's settings. These values leave out spin–orbit coupling, which narrows the ground state's gap by 0.03 eV. Unless it is said below, a deep level stays put while those edges move, so its depth changes by that edge's shift.", "The defect's levels aren't settled, since at a charge of +1 the whole cell rearranged. Started from the same rearrangement, the perfect supercell falls by 0.50 eV in PBEsol, so at the search's rough settings the crystal itself isn't stable.", "The study goes on without counting those runs of the defect, so none of the numbers below is settled. That leaves no calculated state at a charge of +1, though one there may be stable. It may lie far lower, so any formation energy below may be far too high, and any charge beyond those that were calculated is a guess. Started from the distortion around one of the defect's states, the perfect supercell falls by 0.50 eV in PBEsol, and each state's energy may hold a gain of that kind. As the Fermi level rises through the gap, the defect's charge goes from +2 to 0. (+2/0) isn't settled: at a charge of +1, a state that holds its electron may be missing. Whatever that state's energy, the charges +2 and 0 cross 0.05 eV above the valence-band top and 0.54 eV below the conduction-band bottom. The charge of 0 may not be stable at all, since the state at a charge of +1 may lie lower.", "At a charge of +2, its 4 nearest Ge (at first 2.59 to 2.91 Å away) move by 0.1 to 0.3 Å outwards. At a charge of 0, one Ge atom nearby moves 1.1 Å towards the site, and then has 3 Te at 2.80 to 3.40 Å and 2 Ge at 2.89 to 2.93 Å.", "Formation energy, not settled: 1.56 eV with the Fermi level in mid-gap (1.46 eV at the valence-band top and 1.56 eV at the conduction-band bottom), under the conditions of growth that favour the defect most, with a chemical potential, counted from the element at 0 K, of −0.48 eV for Se, in equilibrium with elemental Ge and solid GeSe from Alexandria. Under the conditions that favour it least, it costs 0.07 eV more. These energies put the crystal 60 meV per atom above its competing phases of other formulas, so it is taken as level with them, which narrows the chemical potentials' range or fixes them.", "No run was made at a negative charge, since the search stops where PBEsol shows no level of the defect's own for more electrons, so such a state isn't ruled out.", "These further numbers aren't settled. A state at a charge of +1 isn't counted, since the whole cell rearranged. If it is counted, then by r²SCAN+rVV10's own states, at +2, +1 and 0, the metastable (+2/+1) lies 0.12 eV above the valence-band top, and the uncounted state at a charge of +1 misses being stable by 0.07 eV. A rearranged cell's energy may include the 0.50 eV that the perfect supercell gains too.", "The remaining notes are on the crystal's structure and ground state.", "In r²SCAN+rVV10, a gap as narrow as this crystal's is often half the real one, or less."]}, "run_times": {"this_property": ["Our DFT code, r²SCAN single point, 2 runs (16 atoms): 7 s (24 k-points) and 43 s (120 k-points) on 4 vCPUs.", "Our DFT code, r²SCAN single point with band energies, 4 runs (16 atoms): from 10 s (48 k-points, bands at 4 k-points) to 60 s (60 k-points, bands at 101 k-points) on 16 vCPUs, summing to 2.0 min.", "Our DFT code, r²SCAN single point with band energies (16 atoms, 60 k-points, bands at 55 k-points): 3 s on one H100 GPU.", "Our DFT code, r²SCAN single point with band energies (16 atoms, 60 k-points, bands at 25 k-points): 30 s on 4 vCPUs (Intel Xeon 6975P-C).", "Our DFT code, HSE06 single point with band energies (16 atoms, 40 k-points, bands at 8 k-points): 3.3 min on 32 vCPUs (Intel Xeon).", "Our DFT code, r²SCAN DFPT permittivity and Born charges with their ground state (16 atoms, 3×3×3 k-mesh): 4.6 min on 16 vCPUs (Intel Xeon 6975P-C).", "Our DFT code, r²SCAN DFPT Γ-point phonons with their ground state (16 atoms, 3×3×3 k-mesh): 2.6 min on one H100 GPU.", "pydefect, finite-size charge corrections, 7 runs: 2 to 3 s each on 4 vCPUs (AMD EPYC), summing to 16 s.", "Its runs, timed or not, include those on the perfect crystal, and any on an element, but not those behind its hull of competing phases."]}}